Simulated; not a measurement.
{"material": "amorphous Co₃₄P₂₅Fe₂₃Ta₁₈", "nominal_atomic_percent": {"Co": 34.0, "Fe": 23.0, "P": 25.0, "Ta": 18.0}, "how_its_cells_were_made": "The learned potential PET-OMat-S 1.0 cooled 4 melts of about 100 atoms (starting temperature 1900 to 2000 K) at 21 to 22 K/ps, with its pressure corrected to DFT's, to 45% of their starting temperature, and then to 300 K in a few ps. VASP, in r²SCAN at one k-point, with collinear spin from a ferromagnetic start, then relaxed each glass's atoms and volume at 0 K. So fast a quench leaves more disorder than a real glass has, and the composition may really crystallise or unmix.", "cell": "Number 2 of 4. One cell's values scatter about the glass's.", "atoms_in_the_cell": {"Co": 35, "Fe": 23, "P": 25, "Ta": 18}, "structure": {"method": "A learned potential's quench, relaxed in r²SCAN by VASP.", "cubic_cell_side_angstrom": 10.734, "positions_angstrom": {"Co": [[6.32, 9.56, 7.05], [3.63, 5.28, 7.97], [7.42, 5.09, 4.36], [8.02, 3.2, 6.04], [4.3, 5.73, 1.63], [0.89, 3.7, 1.05], [1.79, 6.18, 1.45], [6.61, 2.34, 4.05], [7.25, 9.1, 2.56], [5.68, 0.66, 2.14], [2.32, 3.45, 9.48], [8.47, 7.73, 7.53], [8.82, 7.23, 3.29], [2.75, 3.64, 2.67], [2.06, 9.1, 9.5], [3.8, 9.42, 7.6], [9.9, 8.21, 5.34], [4.01, 2.25, 0.78], [1.24, 8.81, 1.22], [2.74, 0.75, 6.52], [10.02, 5.77, 7.61], [2.66, 6.91, 4.97], [4.76, 4.35, 10.27], [9.09, 0.31, 9.2], [1.31, 2.54, 7.38], [1.52, 7.08, 8.03], [5.41, 0.3, 10.42], [10.19, 7.0, 1.07], [8.83, 3.31, 3.62], [8.73, 6.47, 9.77], [3.71, 0.07, 3.97], [0.66, 7.84, 3.43], [4.95, 4.19, 3.76], [9.74, 1.76, 7.25], [0.63, 6.18, 5.58]], "Fe": [[4.68, 8.53, 5.15], [8.17, 5.33, 1.78], [0.55, 5.29, 9.64], [9.78, 9.29, 1.99], [7.6, 2.16, 8.38], [10.58, 10.46, 4.16], [5.09, 1.09, 7.94], [5.64, 3.51, 7.84], [5.34, 8.51, 0.88], [8.92, 1.28, 4.99], [0.43, 0.95, 2.0], [7.59, 1.68, 0.11], [1.87, 1.86, 4.37], [6.45, 10.49, 4.52], [6.79, 1.23, 6.31], [0.65, 10.65, 8.04], [6.32, 6.27, 0.31], [7.59, 9.97, 0.37], [4.52, 2.14, 5.49], [9.27, 2.86, 1.39], [5.54, 7.31, 7.38], [4.94, 6.03, 5.48], [0.69, 0.06, 10.47]], "P": [[1.89, 1.83, 0.44], [5.65, 2.42, 9.97], [5.73, 5.75, 8.94], [0.38, 2.94, 3.11], [2.88, 4.46, 0.57], [8.61, 9.58, 4.18], [1.73, 10.04, 3.16], [7.01, 10.69, 8.8], [9.18, 6.11, 5.27], [5.17, 9.35, 3.02], [5.97, 3.92, 5.63], [8.01, 7.67, 1.0], [1.39, 4.86, 7.53], [3.46, 2.84, 7.58], [3.37, 7.38, 6.92], [9.17, 3.8, 7.92], [4.2, 9.37, 9.76], [1.28, 7.29, 10.34], [10.7, 8.43, 7.35], [9.48, 0.51, 0.58], [3.28, 5.55, 3.51], [9.83, 4.81, 0.44], [4.67, 10.61, 5.99], [4.28, 2.1, 3.1], [0.54, 0.89, 5.96]], "Ta": [[6.14, 6.69, 2.86], [2.68, 4.1, 5.5], [7.43, 5.49, 7.14], [9.99, 8.76, 9.76], [7.16, 7.83, 5.29], [3.75, 6.95, 10.14], [6.32, 3.56, 1.76], [3.18, 7.94, 2.77], [10.51, 3.69, 5.6], [2.84, 0.81, 9.13], [3.26, 10.47, 1.19], [10.65, 5.41, 3.12], [6.81, 8.21, 9.37], [7.6, 4.21, 9.98], [1.73, 9.18, 5.69], [8.79, 10.15, 6.78], [10.57, 2.4, 9.63], [8.15, 0.91, 2.63]]}}, "density": {"method": "The volume that VASP's r²SCAN gave after the learned potential's quench.", "known_error": "Against 31 measured amorphous metals it was 3% high on average, and its root-mean-square error in a change was 9%.", "g_per_cm3": 9.91}}